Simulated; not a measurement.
{"material": "amorphous Ba₀.₈Si₀.₂O₁.₂ on GaN", "family": "amorphous insulators on GaN and silicon carbide", "design": {"channel": "GaN", "host": "Ba", "guest": "Si", "share": 0.2, "nitrogen": 0}, "what": "one periodic stack of amorphous Ba₀.₈Si₀.₂O₁.₂ and GaN(0001), with two interfaces", "formula": "Ba36Ga120H18N120O63Si9", "method": "Quenched from the melt with the learned potential PET-MAD, and partly relaxed in r²SCAN with the channel's inner planes held. The barriers use this stack's line-up, HSE06 edges for the channel, and dielectric-dependent PBE0 edges for the vibrating glass. The channel is two mirrored halves, whose backs are capped with hydrogen and face each other across a gap.", "check_against_measurements": {"summary": "Barriers for holes were compared with 18 photoemission values from three groups, mostly of simple oxides on GaN. A change of insulator within one group's values was 0.63 eV off, against 1.03 eV for predicting no change, but among the metal oxides alone it was hardly better than predicting no change. Barriers for electrons failed the same check (1.6 eV off, no better than no change), and oxynitrides, the interface's own dipole and the other properties are unchecked.", "properties": {"barrier for holes": {"bar": "missed, with an error in a change of 0.63 eV, where 0.5 was allowed and predicting no change gives 1.03", "least_change_taken_as_resolved": "0.65 eV"}}, "failed": {"barrier for electrons": "an error in a change of 1.63 eV, against a bar of 0.50 and 1.60 for predicting no change"}}, "known_limit": "Against 12 measured cases on GaN and SiC, ten of this method's conduction edges were within about 0.8 eV, as often high as low. MgO's was about 3 eV too low, and that of an oxide of Al and Ti 1.5 eV too high. So a change in the barrier for electrons between insulators was no better than predicting none.", "caveats": ["By our own rule, a cell is partly crystallised if its cations' strongest Bragg peak is over half a perfect crystal's. Glassy ones have 0.15 to 0.4 of it, and some lie between.", "The hybrid's gaps of these glasses can miss those of real films by about 2 eV either way. Silica's is 9.9 eV against a measured 8.9 (Afanas'ev and Stesmans, 2000), and MgO's barriers on GaN are 2.3 eV for holes and 0.1 for electrons, against a measured 1.2 and 2.8 (Supardan and colleagues, 2019)."], "quench_ps": 13.8, "partly_crystallised": false, "strongest_bragg_peak_of_the_cations": 0.282, "barriers_ev": {"electrons": 1.293, "holes": 0.462}, "r2scan_gap_at_one_k_point_ev": 1.672, "largest_force_left_ev_angstrom": 0.415, "structure_from_learned_potential": {"lattice_angstrom": [[9.567, 5.524, 0.0], [-9.567, 5.524, 0.0], [0.0, 0.0, 52.31]], "sites_fractional": [["Ga", 0.9844, 0.489, 0.5329], ["Ga", 0.1739, 0.8346, 0.5389], ["Ga", 0.0011, 0.0094, 0.5309], ["Ga", 0.1518, 0.3174, 0.5348], ["Ga", 0.3191, 0.6487, 0.5388], ["Ga", 0.3344, 0.1659, 0.5395], ["Ga", 0.5053, 0.4983, 0.5305], ["Ga", 0.6659, 0.8397, 0.5403], ["Ga", 0.5052, 0.0064, 0.5358], ["Ga", 0.6916, 0.3315, 0.5347], ["Ga", 0.8397, 0.6696, 0.5398], ["Ga", 0.8538, 0.1869, 0.537], ["N", 0.1593, 0.6608, 0.5251], ["N", 0.3346, 0.0028, 0.5246], ["N", 0.1745, 0.1662, 0.5225], ["N", 0.3308, 0.4879, 0.5248], ["N", 0.4905, 0.8248, 0.5265], ["N", 0.5117, 0.3309, 0.5266], ["N", 0.6708, 0.6721, 0.5263], ["N", 0.8312, 0.004, 0.5243], ["N", 0.6757, 0.1626, 0.5221], ["N", 0.8317, 0.5097, 0.5219], ["N", 0.0043, 0.8395, 0.5258], ["N", 0.0081, 0.342, 0.5203], ["Ga", 0.1662, 0.6665, 0.4874], ["Ga", 0.333, 0.0002, 0.4875], ["Ga", 0.1691, 0.1674, 0.4857], ["Ga", 0.3314, 0.4991, 0.4865], ["Ga", 0.4987, 0.8321, 0.4883], ["Ga", 0.501, 0.3303, 0.487], ["Ga", 0.6702, 0.6703, 0.4873], ["Ga", 0.831, 0.0006, 0.4867], ["Ga", 0.6676, 0.1655, 0.4859], ["Ga", 0.8329, 0.5017, 0.4856], ["Ga", 0.0012, 0.8327, 0.4874], ["Ga", 0.9999, 0.3335, 0.4846], ["N", 0.0, 0.5, 0.4745], ["N", 0.1667, 0.8333, 0.4745], ["N", 0.0, 0.0, 0.4745], ["N", 0.1667, 0.3333, 0.4745], ["N", 0.3333, 0.6667, 0.4745], ["N", 0.3333, 0.1667, 0.4745], ["N", 0.5, 0.5, 0.4745], ["N", 0.6667, 0.8333, 0.4745], ["N", 0.5, 0.0, 0.4745], ["N", 0.6667, 0.3333, 0.4745], ["N", 0.8333, 0.6667, 0.4745], ["N", 0.8333, 0.1667, 0.4745], ["Ga", 0.0, 0.5, 0.4371], ["Ga", 0.1667, 0.8333, 0.4371], ["Ga", 0.0, 0.0, 0.4371], ["Ga", 0.1667, 0.3333, 0.4371], ["Ga", 0.3333, 0.6667, 0.4371], ["Ga", 0.3333, 0.1667, 0.4371], ["Ga", 0.5, 0.5, 0.4371], ["Ga", 0.6667, 0.8333, 0.4371], ["Ga", 0.5, 0.0, 0.4371], ["Ga", 0.6667, 0.3333, 0.4371], ["Ga", 0.8333, 0.6667, 0.4371], ["Ga", 0.8333, 0.1667, 0.4371], ["N", 0.1667, 0.6667, 0.4248], ["N", 0.3333, 1.0, 0.4248], ["N", 0.1667, 0.1667, 0.4248], ["N", 0.3333, 0.5, 0.4248], ["N", 0.5, 0.8333, 0.4248], ["N", 0.5, 0.3333, 0.4248], ["N", 0.6667, 0.6667, 0.4248], ["N", 0.8333, 1.0, 0.4248], ["N", 0.6667, 0.1667, 0.4248], ["N", 0.8333, 0.5, 0.4248], ["N", 0.0, 0.8333, 0.4248], ["N", 1.0, 0.3333, 0.4248], ["Ga", 0.1667, 0.6667, 0.3874], ["Ga", 0.3333, 1.0, 0.3874], ["Ga", 0.1667, 0.1667, 0.3874], ["Ga", 0.3333, 0.5, 0.3874], ["Ga", 0.5, 0.8333, 0.3874], ["Ga", 0.5, 0.3333, 0.3874], ["Ga", 0.6667, 0.6667, 0.3874], ["Ga", 0.8333, 1.0, 0.3874], ["Ga", 0.6667, 0.1667, 0.3874], ["Ga", 0.8333, 0.5, 0.3874], ["Ga", 0.0, 0.8333, 0.3874], ["Ga", 1.0, 0.3333, 0.3874], ["N", 0.0, 0.5, 0.3752], ["N", 0.1667, 0.8333, 0.3752], ["N", 0.0, 0.0, 0.3752], ["N", 0.1667, 0.3333, 0.3752], ["N", 0.3333, 0.6667, 0.3752], ["N", 0.3333, 0.1667, 0.3752], ["N", 0.5, 0.5, 0.3752], ["N", 0.6667, 0.8333, 0.3752], ["N", 0.5, 0.0, 0.3752], ["N", 0.6667, 0.3333, 0.3752], ["N", 0.8333, 0.6667, 0.3752], ["N", 0.8333, 0.1667, 0.3752], ["Ga", 0.0, 0.5, 0.3378], ["Ga", 0.1667, 0.8333, 0.3378], ["Ga", 0.0, 0.0, 0.3378], ["Ga", 0.1667, 0.3333, 0.3378], ["Ga", 0.3333, 0.6667, 0.3378], ["Ga", 0.3333, 0.1667, 0.3378], ["Ga", 0.5, 0.5, 0.3378], ["Ga", 0.6667, 0.8333, 0.3378], ["Ga", 0.5, 0.0, 0.3378], ["Ga", 0.6667, 0.3333, 0.3378], ["Ga", 0.8333, 0.6667, 0.3378], ["Ga", 0.8333, 0.1667, 0.3378], ["N", 0.1667, 0.6667, 0.3255], ["N", 0.3333, 1.0, 0.3255], ["N", 0.1667, 0.1667, 0.3255], ["N", 0.3333, 0.5, 0.3255], ["N", 0.5, 0.8333, 0.3255], ["N", 0.5, 0.3333, 0.3255], ["N", 0.6667, 0.6667, 0.3255], ["N", 0.8333, 1.0, 0.3255], ["N", 0.6667, 0.1667, 0.3255], ["N", 0.8333, 0.5, 0.3255], ["N", 0.0, 0.8333, 0.3255], ["N", 1.0, 0.3333, 0.3255], ["H", 0.3333, 1.0, 0.306], ["H", 0.1667, 0.1667, 0.306], ["H", 0.3333, 0.5, 0.306], ["H", 0.5, 0.8333, 0.306], ["H", 0.6667, 0.6667, 0.306], ["H", 0.6667, 0.1667, 0.306], ["H", 0.8333, 0.5, 0.306], ["H", 0.0, 0.8333, 0.306], ["H", 1.0, 0.3333, 0.306], ["Ga", 0.0009, 0.504, 0.0081], ["Ga", 0.1443, 0.818, 0.0035], ["Ga", 0.0021, 0.0049, 0.0018], ["Ga", 0.1732, 0.333, 0.0001], ["Ga", 0.3263, 0.6616, 0.9987], ["Ga", 0.3364, 0.1656, 0.0004], ["Ga", 0.5045, 0.5042, 0.9957], ["Ga", 0.6757, 0.8323, 0.997], ["Ga", 0.4904, 0.9901, 0.9972], ["Ga", 0.6731, 0.3419, 0.9986], ["Ga", 0.8541, 0.6718, 0.0021], ["Ga", 0.8266, 0.1663, 0.9951], ["N", 0.1689, 0.6676, 0.015], ["N", 0.3234, 0.9903, 0.0111], ["N", 0.1711, 0.1692, 0.0132], ["N", 0.3366, 0.5008, 0.0113], ["N", 0.5015, 0.8281, 0.0099], ["N", 0.502, 0.3357, 0.0107], ["N", 0.6768, 0.6657, 0.0104], ["N", 0.834, 0.0065, 0.0109], ["N", 0.6602, 0.164, 0.0099], ["N", 0.834, 0.4996, 0.015], ["N", 0.9979, 0.8439, 0.016], ["N", 0.0007, 0.3329, 0.0101], ["Ga", 0.1695, 0.6683, 0.0516], ["Ga", 0.3333, 0.9995, 0.0492], ["Ga", 0.1676, 0.1667, 0.0501], ["Ga", 0.3349, 0.5005, 0.0488], ["Ga", 0.5009, 0.833, 0.0481], ["Ga", 0.5007, 0.3349, 0.0486], ["Ga", 0.6671, 0.6665, 0.0484], ["Ga", 0.8324, 0.0005, 0.0487], ["Ga", 0.6658, 0.1661, 0.048], ["Ga", 0.831, 0.4995, 0.0516], ["Ga", 0.9994, 0.8348, 0.0519], ["Ga", 0.9995, 0.3299, 0.0495], ["N", 0.0, 0.5, 0.0619], ["N", 0.1667, 0.8333, 0.0619], ["N", 0.0, 0.0, 0.0619], ["N", 0.1667, 0.3333, 0.0619], ["N", 0.3333, 0.6667, 0.0619], ["N", 0.3333, 0.1667, 0.0619], ["N", 0.5, 0.5, 0.0619], ["N", 0.6667, 0.8333, 0.0619], ["N", 0.5, 0.0, 0.0619], ["N", 0.6667, 0.3333, 0.0619], ["N", 0.8333, 0.6667, 0.0619], ["N", 0.8333, 0.1667, 0.0619], ["Ga", 0.0, 0.5, 0.0993], ["Ga", 0.1667, 0.8333, 0.0993], ["Ga", 0.0, 0.0, 0.0993], ["Ga", 0.1667, 0.3333, 0.0993], ["Ga", 0.3333, 0.6667, 0.0993], ["Ga", 0.3333, 0.1667, 0.0993], ["Ga", 0.5, 0.5, 0.0993], ["Ga", 0.6667, 0.8333, 0.0993], ["Ga", 0.5, 0.0, 0.0993], ["Ga", 0.6667, 0.3333, 0.0993], ["Ga", 0.8333, 0.6667, 0.0993], ["Ga", 0.8333, 0.1667, 0.0993], ["N", 0.1667, 0.6667, 0.1115], ["N", 0.3333, 1.0, 0.1115], ["N", 0.1667, 0.1667, 0.1115], ["N", 0.3333, 0.5, 0.1115], ["N", 0.5, 0.8333, 0.1115], ["N", 0.5, 0.3333, 0.1115], ["N", 0.6667, 0.6667, 0.1115], ["N", 0.8333, 1.0, 0.1115], ["N", 0.6667, 0.1667, 0.1115], ["N", 0.8333, 0.5, 0.1115], ["N", 0.0, 0.8333, 0.1115], ["N", 1.0, 0.3333, 0.1115], ["Ga", 0.1667, 0.6667, 0.1489], ["Ga", 0.3333, 1.0, 0.1489], ["Ga", 0.1667, 0.1667, 0.1489], ["Ga", 0.3333, 0.5, 0.1489], ["Ga", 0.5, 0.8333, 0.1489], ["Ga", 0.5, 0.3333, 0.1489], ["Ga", 0.6667, 0.6667, 0.1489], ["Ga", 0.8333, 1.0, 0.1489], ["Ga", 0.6667, 0.1667, 0.1489], ["Ga", 0.8333, 0.5, 0.1489], ["Ga", 0.0, 0.8333, 0.1489], ["Ga", 1.0, 0.3333, 0.1489], ["N", 0.0, 0.5, 0.1612], ["N", 0.1667, 0.8333, 0.1612], ["N", 0.0, 0.0, 0.1612], ["N", 0.1667, 0.3333, 0.1612], ["N", 0.3333, 0.6667, 0.1612], ["N", 0.3333, 0.1667, 0.1612], ["N", 0.5, 0.5, 0.1612], ["N", 0.6667, 0.8333, 0.1612], ["N", 0.5, 0.0, 0.1612], ["N", 0.6667, 0.3333, 0.1612], ["N", 0.8333, 0.6667, 0.1612], ["N", 0.8333, 0.1667, 0.1612], ["Ga", 0.0, 0.5, 0.1986], ["Ga", 0.1667, 0.8333, 0.1986], ["Ga", 0.0, 0.0, 0.1986], ["Ga", 0.1667, 0.3333, 0.1986], ["Ga", 0.3333, 0.6667, 0.1986], ["Ga", 0.3333, 0.1667, 0.1986], ["Ga", 0.5, 0.5, 0.1986], ["Ga", 0.6667, 0.8333, 0.1986], ["Ga", 0.5, 0.0, 0.1986], ["Ga", 0.6667, 0.3333, 0.1986], ["Ga", 0.8333, 0.6667, 0.1986], ["Ga", 0.8333, 0.1667, 0.1986], ["N", 0.1667, 0.6667, 0.2108], ["N", 0.3333, 1.0, 0.2108], ["N", 0.1667, 0.1667, 0.2108], ["N", 0.3333, 0.5, 0.2108], ["N", 0.5, 0.8333, 0.2108], ["N", 0.5, 0.3333, 0.2108], ["N", 0.6667, 0.6667, 0.2108], ["N", 0.8333, 1.0, 0.2108], ["N", 0.6667, 0.1667, 0.2108], ["N", 0.8333, 0.5, 0.2108], ["N", 0.0, 0.8333, 0.2108], ["N", 1.0, 0.3333, 0.2108], ["H", 0.3333, 1.0, 0.2303], ["H", 0.1667, 0.1667, 0.2303], ["H", 0.3333, 0.5, 0.2303], ["H", 0.5, 0.8333, 0.2303], ["H", 0.6667, 0.6667, 0.2303], ["H", 0.6667, 0.1667, 0.2303], ["H", 0.8333, 0.5, 0.2303], ["H", 0.0, 0.8333, 0.2303], ["H", 1.0, 0.3333, 0.2303], ["O", 0.073, 0.8544, 0.8828], ["Si", 0.2612, 0.1322, 0.7998], ["Ba", 0.5238, 0.9577, 0.6652], ["O", 0.9259, 0.2515, 0.8521], ["Ba", 0.3427, 0.1533, 0.6804], ["O", 0.0512, 0.6202, 0.8654], ["Si", 0.6361, 0.7829, 0.8861], ["O", 0.4747, 0.7215, 0.7739], ["O", 0.5912, 0.0763, 0.6228], ["O", 0.4304, 0.1896, 0.7991], ["O", 0.5743, 0.1887, 0.8834], ["Ba", 0.2328, 0.5109, 0.6721], ["O", 0.2557, 0.0682, 0.7227], ["O", 0.8528, 0.0818, 0.7619], ["Ba", 0.8626, 0.0117, 0.9315], ["Ba", 0.6721, 0.8011, 0.8011], ["O", 0.2729, 0.5839, 0.5719], ["Ba", 0.6565, 0.0498, 0.8527], ["Si", 0.1743, 0.1553, 0.9551], ["Ba", 0.432, 0.8386, 0.5943], ["Si", 0.7583, 0.1429, 0.7762], ["O", 0.1828, 0.4803, 0.8168], ["Ba", 0.8052, 0.1048, 0.5993], ["O", 0.2494, 0.9, 0.6675], ["O", 0.9852, 0.2461, 0.6739], ["O", 0.8784, 0.6628, 0.5731], ["Ba", 0.0437, 0.58, 0.5947], ["O", 0.2806, 0.7236, 0.6363], ["O", 0.1627, 0.139, 0.9243], ["Ba", 0.2321, 0.3545, 0.5966], ["O", 0.3985, 0.8861, 0.8367], ["Ba", 0.5091, 0.4165, 0.8257], ["Ba", 0.8516, 0.5401, 0.7674], ["Ba", 0.4754, 0.2385, 0.7482], ["O", 0.1766, 0.9705, 0.7904], ["O", 0.0018, 0.7065, 0.9761], ["Ba", 0.3131, 0.0209, 0.8623], ["O", 0.9988, 0.6321, 0.9148], ["Ba", 0.1206, 0.2114, 0.8772], ["O", 0.0591, 0.7608, 0.6298], ["Ba", 0.8452, 0.708, 0.8561], ["O", 0.0768, 0.6222, 0.6701], ["Ba", 0.7623, 0.6192, 0.9406], ["Si", 0.1662, 0.7556, 0.6509], ["O", 0.7063, 0.8381, 0.9626], ["Ba", 0.4769, 0.7712, 0.9398], ["O", 0.5957, 0.1878, 0.6862], ["O", 0.0229, 0.2074, 0.5616], ["O", 0.3197, 0.1617, 0.9641], ["Ba", 0.3792, 0.4211, 0.9219], ["Ba", 0.5583, 0.7183, 0.7282], ["Ba", 0.3844, 0.905, 0.7903], ["O", 0.2304, 0.2259, 0.7787], ["O", 0.8658, 0.3094, 0.7832], ["Ba", 0.1472, 0.735, 0.7177], ["O", 0.507, 0.529, 0.9615], ["O", 0.101, 0.3758, 0.9048], ["O", 0.3181, 0.1986, 0.5734], ["Ba", 0.3163, 0.6555, 0.8585], ["O", 0.1686, 0.2947, 0.9643], ["O", 0.6892, 0.4352, 0.8605], ["Ba", 0.8142, 0.4125, 0.6692], ["O", 0.8751, 0.7505, 0.7223], ["O", 0.7624, 0.7662, 0.8982], ["O", 0.1093, 0.6554, 0.7644], ["Ba", 0.0411, 0.445, 0.9477], ["O", 0.6323, 0.5103, 0.7314], ["Ba", 0.0521, 0.9922, 0.7512], ["O", 0.6952, 0.9168, 0.6943], ["O", 0.7447, 0.6072, 0.8067], ["O", 0.6957, 0.0513, 0.8023], ["Ba", 0.8651, 0.8625, 0.6755], ["Ba", 0.7898, 0.1537, 0.7145], ["Si", 0.7695, 0.5867, 0.7127], ["O", 0.7294, 0.591, 0.6826], ["O", 0.0427, 0.0103, 0.9666], ["Ba", 0.967, 0.4807, 0.8236], ["O", 0.8583, 0.5031, 0.7151], ["Ba", 0.5439, 0.2304, 0.5974], ["O", 0.5367, 0.0667, 0.5686], ["Si", 0.0373, 0.217, 0.6465], ["O", 0.3132, 0.6281, 0.7127], ["O", 0.2614, 0.6365, 0.9658], ["Si", 0.0963, 0.7244, 0.8909], ["Ba", 0.6012, 0.1915, 0.9391], ["O", 0.2133, 0.1539, 0.8284], ["O", 0.95, 0.0547, 0.6357], ["O", 0.1959, 0.8309, 0.5733], ["Ba", 0.0379, 0.9067, 0.5959], ["O", 0.8296, 0.1843, 0.9601], ["O", 0.6447, 0.7866, 0.8541], ["Ba", 0.0247, 0.2136, 0.8101], ["O", 0.2619, 0.7922, 0.8977], ["O", 0.2072, 0.2694, 0.647], ["Ba", 0.1963, 0.8737, 0.9435], ["O", 0.8412, 0.3459, 0.5592], ["Si", 0.5727, 0.3368, 0.8823], ["Ba", 0.2323, 0.5183, 0.7683], ["O", 0.0224, 0.3195, 0.6243], ["O", 0.6548, 0.9315, 0.8968], ["O", 0.722, 0.3985, 0.9657], ["O", 0.6807, 0.8723, 0.5741], ["O", 0.636, 0.129, 0.7565], ["O", 0.4835, 0.653, 0.8945], ["Ba", 0.8876, 0.3799, 0.8885], ["O", 0.4521, 0.9685, 0.9626], ["O", 0.4177, 0.3082, 0.8734], ["O", 0.6127, 0.4054, 0.9106]]}, "structure_after_r2scan": {"lattice_angstrom": [[9.567, 5.524, 0.0], [-9.567, 5.524, 0.0], [0.0, 0.0, 52.31]], "sites_fractional": [["Ga", 0.9869, 0.4875, 0.533], ["Ga", 0.1641, 0.833, 0.5404], ["Ga", 0.0005, 0.021, 0.5356], ["Ga", 0.153, 0.3122, 0.5341], ["Ga", 0.3181, 0.6478, 0.5395], ["Ga", 0.3367, 0.168, 0.5389], ["Ga", 0.5026, 0.496, 0.5308], ["Ga", 0.6695, 0.8365, 0.5405], ["Ga", 0.5018, 0.0008, 0.5364], ["Ga", 0.6892, 0.3329, 0.5339], ["Ga", 0.832, 0.6623, 0.5397], ["Ga", 0.8395, 0.1817, 0.5354], ["N", 0.1589, 0.6616, 0.5257], ["N", 0.3311, 0.9984, 0.5256], ["N", 0.1763, 0.1634, 0.5218], ["N", 0.3284, 0.4868, 0.5252], ["N", 0.492, 0.8221, 0.5271], ["N", 0.5122, 0.3316, 0.5255], ["N", 0.6676, 0.668, 0.5256], ["N", 0.8279, 0.005, 0.5242], ["N", 0.6663, 0.161, 0.5216], ["N", 0.8347, 0.5071, 0.5217], ["N", 0.9967, 0.8407, 0.5276], ["N", 0.0054, 0.3355, 0.5211], ["Ga", 0.1662, 0.6673, 0.4877], ["Ga", 0.3323, 0.9995, 0.488], ["Ga", 0.1682, 0.1656, 0.4857], ["Ga", 0.3313, 0.4991, 0.4867], ["Ga", 0.4992, 0.8316, 0.4886], ["Ga", 0.5009, 0.3305, 0.4867], ["Ga", 0.6696, 0.6697, 0.4873], ["Ga", 0.8318, 0.0003, 0.4871], ["Ga", 0.6662, 0.165, 0.4855], ["Ga", 0.8334, 0.5018, 0.4854], ["Ga", 0.0003, 0.8348, 0.4887], ["Ga", 0.0001, 0.3332, 0.4848], ["N", 0.0, 0.5, 0.4745], ["N", 0.1667, 0.8333, 0.4745], ["N", 0.0, 0.0, 0.4745], ["N", 0.1667, 0.3333, 0.4745], ["N", 0.3333, 0.6667, 0.4745], ["N", 0.3333, 0.1667, 0.4745], ["N", 0.5, 0.5, 0.4745], ["N", 0.6667, 0.8333, 0.4745], ["N", 0.5, 0.0, 0.4745], ["N", 0.6667, 0.3333, 0.4745], ["N", 0.8333, 0.6667, 0.4745], ["N", 0.8333, 0.1667, 0.4745], ["Ga", 0.0, 0.5, 0.4371], ["Ga", 0.1667, 0.8333, 0.4371], ["Ga", 0.0, 0.0, 0.4371], ["Ga", 0.1667, 0.3333, 0.4371], ["Ga", 0.3333, 0.6667, 0.4371], ["Ga", 0.3333, 0.1667, 0.4371], ["Ga", 0.5, 0.5, 0.4371], ["Ga", 0.6667, 0.8333, 0.4371], ["Ga", 0.5, 0.0, 0.4371], ["Ga", 0.6667, 0.3333, 0.4371], ["Ga", 0.8333, 0.6667, 0.4371], ["Ga", 0.8333, 0.1667, 0.4371], ["N", 0.1667, 0.6667, 0.4248], ["N", 0.3333, 1.0, 0.4248], ["N", 0.1667, 0.1667, 0.4248], ["N", 0.3333, 0.5, 0.4248], ["N", 0.5, 0.8333, 0.4248], ["N", 0.5, 0.3333, 0.4248], ["N", 0.6667, 0.6667, 0.4248], ["N", 0.8333, 1.0, 0.4248], ["N", 0.6667, 0.1667, 0.4248], ["N", 0.8333, 0.5, 0.4248], ["N", 0.0, 0.8333, 0.4248], ["N", 1.0, 0.3333, 0.4248], ["Ga", 0.1667, 0.6667, 0.3874], ["Ga", 0.3333, 1.0, 0.3874], ["Ga", 0.1667, 0.1667, 0.3874], ["Ga", 0.3333, 0.5, 0.3874], ["Ga", 0.5, 0.8333, 0.3874], ["Ga", 0.5, 0.3333, 0.3874], ["Ga", 0.6667, 0.6667, 0.3874], ["Ga", 0.8333, 1.0, 0.3874], ["Ga", 0.6667, 0.1667, 0.3874], ["Ga", 0.8333, 0.5, 0.3874], ["Ga", 0.0, 0.8333, 0.3874], ["Ga", 1.0, 0.3333, 0.3874], ["N", 0.0, 0.5, 0.3752], ["N", 0.1667, 0.8333, 0.3752], ["N", 0.0, 0.0, 0.3752], ["N", 0.1667, 0.3333, 0.3752], ["N", 0.3333, 0.6667, 0.3752], ["N", 0.3333, 0.1667, 0.3752], ["N", 0.5, 0.5, 0.3752], ["N", 0.6667, 0.8333, 0.3752], ["N", 0.5, 0.0, 0.3752], ["N", 0.6667, 0.3333, 0.3752], ["N", 0.8333, 0.6667, 0.3752], ["N", 0.8333, 0.1667, 0.3752], ["Ga", 0.0, 0.5, 0.3378], ["Ga", 0.1667, 0.8333, 0.3378], ["Ga", 0.0, 0.0, 0.3378], ["Ga", 0.1667, 0.3333, 0.3378], ["Ga", 0.3333, 0.6667, 0.3378], ["Ga", 0.3333, 0.1667, 0.3378], ["Ga", 0.5, 0.5, 0.3378], ["Ga", 0.6667, 0.8333, 0.3378], ["Ga", 0.5, 0.0, 0.3378], ["Ga", 0.6667, 0.3333, 0.3378], ["Ga", 0.8333, 0.6667, 0.3378], ["Ga", 0.8333, 0.1667, 0.3378], ["N", 0.1667, 0.6667, 0.3255], ["N", 0.3333, 1.0, 0.3255], ["N", 0.1667, 0.1667, 0.3255], ["N", 0.3333, 0.5, 0.3255], ["N", 0.5, 0.8333, 0.3255], ["N", 0.5, 0.3333, 0.3255], ["N", 0.6667, 0.6667, 0.3255], ["N", 0.8333, 1.0, 0.3255], ["N", 0.6667, 0.1667, 0.3255], ["N", 0.8333, 0.5, 0.3255], ["N", 0.0, 0.8333, 0.3255], ["N", 1.0, 0.3333, 0.3255], ["H", 0.3333, 1.0, 0.306], ["H", 0.1667, 0.1667, 0.306], ["H", 0.3333, 0.5, 0.306], ["H", 0.5, 0.8333, 0.306], ["H", 0.6667, 0.6667, 0.306], ["H", 0.6667, 0.1667, 0.306], ["H", 0.8333, 0.5, 0.306], ["H", 0.0, 0.8333, 0.306], ["H", 1.0, 0.3333, 0.306], ["Ga", 0.0014, 0.5086, 0.0052], ["Ga", 0.1459, 0.8186, 0.0034], ["Ga", 0.0004, 0.0033, 0.0024], ["Ga", 0.1715, 0.3324, 0.9999], ["Ga", 0.3238, 0.6593, 0.9991], ["Ga", 0.335, 0.165, 0.0008], ["Ga", 0.5039, 0.5031, 0.996], ["Ga", 0.6751, 0.8323, 0.9974], ["Ga", 0.49, 0.9892, 0.9973], ["Ga", 0.6714, 0.3385, 0.9985], ["Ga", 0.8527, 0.671, 0.0022], ["Ga", 0.8282, 0.1663, 0.9954], ["N", 0.1685, 0.6679, 0.0152], ["N", 0.3238, 0.9907, 0.0113], ["N", 0.1697, 0.1687, 0.0134], ["N", 0.3358, 0.499, 0.0115], ["N", 0.5, 0.8265, 0.0102], ["N", 0.5014, 0.3346, 0.011], ["N", 0.676, 0.6653, 0.0107], ["N", 0.8336, 0.0059, 0.0114], ["N", 0.6604, 0.1622, 0.01], ["N", 0.8329, 0.4983, 0.0146], ["N", 0.9979, 0.8423, 0.016], ["N", 0.0008, 0.3358, 0.0098], ["Ga", 0.1685, 0.6674, 0.0514], ["Ga", 0.3331, 0.9992, 0.0491], ["Ga", 0.1675, 0.167, 0.0501], ["Ga", 0.3345, 0.5001, 0.0487], ["Ga", 0.5004, 0.8326, 0.0481], ["Ga", 0.5008, 0.3349, 0.0485], ["Ga", 0.6673, 0.6664, 0.0484], ["Ga", 0.8322, 0.0007, 0.0488], ["Ga", 0.6657, 0.1658, 0.0479], ["Ga", 0.8316, 0.4992, 0.051], ["Ga", 0.9993, 0.8345, 0.0518], ["Ga", 0.9996, 0.3314, 0.0489], ["N", 0.0, 0.5, 0.0619], ["N", 0.1667, 0.8333, 0.0619], ["N", 0.0, 0.0, 0.0619], ["N", 0.1667, 0.3333, 0.0619], ["N", 0.3333, 0.6667, 0.0619], ["N", 0.3333, 0.1667, 0.0619], ["N", 0.5, 0.5, 0.0619], ["N", 0.6667, 0.8333, 0.0619], ["N", 0.5, 0.0, 0.0619], ["N", 0.6667, 0.3333, 0.0619], ["N", 0.8333, 0.6667, 0.0619], ["N", 0.8333, 0.1667, 0.0619], ["Ga", 0.0, 0.5, 0.0993], ["Ga", 0.1667, 0.8333, 0.0993], ["Ga", 0.0, 0.0, 0.0993], ["Ga", 0.1667, 0.3333, 0.0993], ["Ga", 0.3333, 0.6667, 0.0993], ["Ga", 0.3333, 0.1667, 0.0993], ["Ga", 0.5, 0.5, 0.0993], ["Ga", 0.6667, 0.8333, 0.0993], ["Ga", 0.5, 0.0, 0.0993], ["Ga", 0.6667, 0.3333, 0.0993], ["Ga", 0.8333, 0.6667, 0.0993], ["Ga", 0.8333, 0.1667, 0.0993], ["N", 0.1667, 0.6667, 0.1115], ["N", 0.3333, 1.0, 0.1115], ["N", 0.1667, 0.1667, 0.1115], ["N", 0.3333, 0.5, 0.1115], ["N", 0.5, 0.8333, 0.1115], ["N", 0.5, 0.3333, 0.1115], ["N", 0.6667, 0.6667, 0.1115], ["N", 0.8333, 1.0, 0.1115], ["N", 0.6667, 0.1667, 0.1115], ["N", 0.8333, 0.5, 0.1115], ["N", 0.0, 0.8333, 0.1115], ["N", 1.0, 0.3333, 0.1115], ["Ga", 0.1667, 0.6667, 0.1489], ["Ga", 0.3333, 1.0, 0.1489], ["Ga", 0.1667, 0.1667, 0.1489], ["Ga", 0.3333, 0.5, 0.1489], ["Ga", 0.5, 0.8333, 0.1489], ["Ga", 0.5, 0.3333, 0.1489], ["Ga", 0.6667, 0.6667, 0.1489], ["Ga", 0.8333, 1.0, 0.1489], ["Ga", 0.6667, 0.1667, 0.1489], ["Ga", 0.8333, 0.5, 0.1489], ["Ga", 0.0, 0.8333, 0.1489], ["Ga", 1.0, 0.3333, 0.1489], ["N", 0.0, 0.5, 0.1612], ["N", 0.1667, 0.8333, 0.1612], ["N", 0.0, 0.0, 0.1612], ["N", 0.1667, 0.3333, 0.1612], ["N", 0.3333, 0.6667, 0.1612], ["N", 0.3333, 0.1667, 0.1612], ["N", 0.5, 0.5, 0.1612], ["N", 0.6667, 0.8333, 0.1612], ["N", 0.5, 0.0, 0.1612], ["N", 0.6667, 0.3333, 0.1612], ["N", 0.8333, 0.6667, 0.1612], ["N", 0.8333, 0.1667, 0.1612], ["Ga", 0.0, 0.5, 0.1986], ["Ga", 0.1667, 0.8333, 0.1986], ["Ga", 0.0, 0.0, 0.1986], ["Ga", 0.1667, 0.3333, 0.1986], ["Ga", 0.3333, 0.6667, 0.1986], ["Ga", 0.3333, 0.1667, 0.1986], ["Ga", 0.5, 0.5, 0.1986], ["Ga", 0.6667, 0.8333, 0.1986], ["Ga", 0.5, 0.0, 0.1986], ["Ga", 0.6667, 0.3333, 0.1986], ["Ga", 0.8333, 0.6667, 0.1986], ["Ga", 0.8333, 0.1667, 0.1986], ["N", 0.1667, 0.6667, 0.2108], ["N", 0.3333, 1.0, 0.2108], ["N", 0.1667, 0.1667, 0.2108], ["N", 0.3333, 0.5, 0.2108], ["N", 0.5, 0.8333, 0.2108], ["N", 0.5, 0.3333, 0.2108], ["N", 0.6667, 0.6667, 0.2108], ["N", 0.8333, 1.0, 0.2108], ["N", 0.6667, 0.1667, 0.2108], ["N", 0.8333, 0.5, 0.2108], ["N", 0.0, 0.8333, 0.2108], ["N", 1.0, 0.3333, 0.2108], ["H", 0.3333, 1.0, 0.2303], ["H", 0.1667, 0.1667, 0.2303], ["H", 0.3333, 0.5, 0.2303], ["H", 0.5, 0.8333, 0.2303], ["H", 0.6667, 0.6667, 0.2303], ["H", 0.6667, 0.1667, 0.2303], ["H", 0.8333, 0.5, 0.2303], ["H", 0.0, 0.8333, 0.2303], ["H", 1.0, 0.3333, 0.2303], ["O", 0.0715, 0.858, 0.8816], ["Si", 0.277, 0.1525, 0.7937], ["Ba", 0.4845, 0.966, 0.6683], ["O", 0.9247, 0.1893, 0.856], ["Ba", 0.2858, 0.135, 0.6738], ["O", 0.0574, 0.6286, 0.8631], ["Si", 0.6249, 0.7666, 0.8875], ["O", 0.4485, 0.7269, 0.7705], ["O", 0.5584, 0.0619, 0.6242], ["O", 0.449, 0.229, 0.792], ["O", 0.5825, 0.1765, 0.8828], ["Ba", 0.1899, 0.4909, 0.6736], ["O", 0.2189, 0.0964, 0.7167], ["O", 0.8796, 0.1416, 0.7569], ["Ba", 0.8583, 0.0028, 0.9308], ["Ba", 0.6288, 0.7724, 0.8028], ["O", 0.2661, 0.5837, 0.5726], ["Ba", 0.6593, 0.033, 0.8526], ["Si", 0.1686, 0.147, 0.9558], ["Ba", 0.3833, 0.8316, 0.5973], ["Si", 0.7718, 0.1642, 0.7758], ["O", 0.193, 0.481, 0.8185], ["Ba", 0.7766, 0.0835, 0.5986], ["O", 0.1895, 0.8747, 0.6651], ["O", 0.9697, 0.2181, 0.6723], ["O", 0.8348, 0.6186, 0.5731], ["Ba", 0.0169, 0.5511, 0.5962], ["O", 0.2189, 0.6895, 0.6362], ["O", 0.1569, 0.1255, 0.9253], ["Ba", 0.2236, 0.3429, 0.5955], ["O", 0.4043, 0.8798, 0.8333], ["Ba", 0.4942, 0.4078, 0.8279], ["Ba", 0.7765, 0.4823, 0.7704], ["Ba", 0.4526, 0.2434, 0.7394], ["O", 0.2102, 0.9973, 0.7808], ["O", 0.0026, 0.6991, 0.9767], ["Ba", 0.3146, 0.0101, 0.8594], ["O", 0.9984, 0.6308, 0.9129], ["Ba", 0.122, 0.1835, 0.8781], ["O", 0.9824, 0.6996, 0.6316], ["Ba", 0.8331, 0.6943, 0.8565], ["O", 0.0317, 0.5973, 0.6736], ["Ba", 0.7619, 0.6054, 0.9396], ["Si", 0.1063, 0.7208, 0.6518], ["O", 0.7043, 0.8372, 0.9632], ["Ba", 0.4733, 0.7591, 0.9407], ["O", 0.5536, 0.2009, 0.6872], ["O", 0.0303, 0.1772, 0.5611], ["O", 0.3142, 0.1554, 0.965], ["Ba", 0.3796, 0.4039, 0.9222], ["Ba", 0.5241, 0.7231, 0.7263], ["Ba", 0.4184, 0.9392, 0.787], ["O", 0.2257, 0.2433, 0.7761], ["O", 0.8608, 0.3126, 0.7915], ["Ba", 0.0928, 0.7071, 0.7225], ["O", 0.5065, 0.5263, 0.9618], ["O", 0.107, 0.3693, 0.903], ["O", 0.3447, 0.2212, 0.5723], ["Ba", 0.3174, 0.6499, 0.8596], ["O", 0.1656, 0.2886, 0.9645], ["O", 0.6847, 0.426, 0.861], ["Ba", 0.7591, 0.439, 0.6695], ["O", 0.8557, 0.7667, 0.7248], ["O", 0.7545, 0.7541, 0.8992], ["O", 0.0521, 0.6064, 0.7667], ["Ba", 0.0414, 0.4365, 0.9445], ["O", 0.6055, 0.5315, 0.7351], ["Ba", 0.0354, 0.0156, 0.7498], ["O", 0.664, 0.9383, 0.695], ["O", 0.7275, 0.607, 0.8081], ["O", 0.7044, 0.037, 0.797], ["Ba", 0.8484, 0.8938, 0.6795], ["Ba", 0.7819, 0.1835, 0.7134], ["Si", 0.7409, 0.6061, 0.7161], ["O", 0.6956, 0.617, 0.6865], ["O", 0.0363, 0.0039, 0.9674], ["Ba", 0.0186, 0.5519, 0.8145], ["O", 0.8149, 0.5076, 0.7164], ["Ba", 0.5525, 0.2347, 0.5957], ["O", 0.5388, 0.0476, 0.5698], ["Si", 0.017, 0.2034, 0.6434], ["O", 0.2659, 0.6066, 0.7147], ["O", 0.2529, 0.6279, 0.9666], ["Si", 0.0954, 0.7274, 0.8891], ["Ba", 0.6123, 0.1791, 0.9375], ["O", 0.2305, 0.1513, 0.8237], ["O", 0.9349, 0.0396, 0.6333], ["O", 0.1625, 0.8198, 0.5752], ["Ba", 0.9563, 0.8522, 0.5973], ["O", 0.8341, 0.1788, 0.9605], ["O", 0.6266, 0.7661, 0.8556], ["Ba", 0.0296, 0.2211, 0.8122], ["O", 0.2607, 0.7962, 0.8966], ["O", 0.1893, 0.2677, 0.6432], ["Ba", 0.197, 0.8704, 0.9422], ["O", 0.8346, 0.3317, 0.5593], ["Si", 0.5735, 0.3206, 0.8824], ["Ba", 0.2174, 0.4997, 0.7655], ["O", 0.9924, 0.3008, 0.622], ["O", 0.64, 0.9135, 0.898], ["O", 0.7188, 0.3862, 0.9654], ["O", 0.7142, 0.8604, 0.5741], ["O", 0.6537, 0.1712, 0.7573], ["O", 0.4746, 0.6356, 0.8966], ["Ba", 0.9055, 0.3749, 0.8806], ["O", 0.4504, 0.9646, 0.963], ["O", 0.4145, 0.2845, 0.8743], ["O", 0.6096, 0.3875, 0.911]]}, "definitions": "The barrier for holes is the channel's valence edge less the insulator's, and that for electrons is the insulator's conduction edge less the channel's. By our own rule, the glass's valence edge passes over one filled level for every 20 anions, which in oxides usually puts it 0.2 to 0.7 eV under the highest, and with nitrogen can put it further. Its conduction edge passes over up to as many empty levels that are spread over fewer than ten atoms.", "run_times": ["r²SCAN and HSE06 on the channel's crystal (4 atoms): 11 s on 16 vCPUs (Intel Xeon).", "melt, quench and vibrations of the glass with PET-MAD, 6 runs (99 atoms): 1,339 to 1,842 s each on 4 vCPUs (AMD EPYC).", "r²SCAN relaxation of the glass in the DFT code, 6 runs (99 atoms): 392 to 1,253 s each on 16 vCPUs (Intel Xeon).", "levels of the glass in the DFT code, once with HSE06 and twice with dielectric-dependent PBE0, 6 runs (99 atoms): 491 to 1,026 s each on 16 vCPUs (Intel Xeon).", "melt and quench of the insulator on the channel with PET-MAD, 10 runs (276 atoms): 1,271 to 3,115 s each on 16 vCPUs (AMD EPYC).", "r²SCAN relaxation of the stack in the DFT code, 10 runs (366 atoms): 627 to 1,611 s each on 16 vCPUs (Intel Xeon)."]}